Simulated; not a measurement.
{"property": "capture of carriers at a defect's level", "host": "bixbyite In₂O₃", "formula": "In2O3", "space_group": "Ia-3", "defect": "Ni on a site of In", "symbol": "Ni_In", "level": "(+1/0)", "lies_on": "site 1 of In's 2 kinds (6 O at a mean 2.18 Å in the crystal)", "series": ["Capture at the levels of Ni_In in bixbyite In₂O₃", "Capture at the (+1/0) level of Ni_In in bixbyite In₂O₃, alone and with a neighbouring defect", "Capture at the (+1/0) level of defects on a site of In in bixbyite In₂O₃", "Capture at the (+1/0) level of Ni on a cation's site, in several hosts"], "method": "Every value is calculated by DFT, and not measured, in our plane-wave PAW DFT code. Each is under its method's name: the screened hybrid HSE06; DD-r²SCAN, which is r²SCAN with a share of 1/ε∞ = 0.232 of unscreened exact exchange; the middle-range hybrid HISS; or plain r²SCAN, whose gap is too narrow. The cell has 160 sites, on r²SCAN's lattice, with one mean-value k-point and smooth cutoffs centred on 510 eV (HSE06 and HISS) and 540 eV (DD-r²SCAN and r²SCAN). Each charge's start came from a search of many sites, shapes and spins in r²SCAN and HSE06. HSE06 relaxed those starts. To find two states that a downhill path joins, one charge's structure is then given the other charge and relaxed. Each method relaxed both states at those spins, and followed each along the line through the minima, with closed shells kept unpolarised. Lower electronic states were searched for at both minima's structures, and not at the other points. The points take a looser SCF tolerance than the default, which moved a test's energy by under 0.2 meV. Where the carrier leaves its orbital on the defect, the difference of the two curves is extended as a straight line. Levels have Kumagai and Oba's correction (Phys. Rev. B 89, 195205), and count from that method's own band edges. The ions beyond the cell are added, as a second vibration that a point charge displaces, to the relaxation energies, Huang–Rhys factors, light, barriers and cross-sections. Cross-sections follow Alkauskas, Yan and Van de Walle (Phys. Rev. B 90, 075202), on each method's anharmonic curves. All take HSE06's electron–phonon coupling with the bands within 26 meV of the edge, uncorrected for the cell's charge, and a point charge's Sommerfeld factor at HSE06's harmonic mean mass. That analysis is by our own code. There is no spin–orbit coupling, dispersion term, vibrational entropy or narrowing of the gap by vibrations.", "lab_check": {"result": "This kind missed most of the marks that were set before it was compared with measurements. Only its levels passed. The figures are HSE06's, mostly for Si, Ge and GaN, and no gate oxide or silicon nitride was checked.", "levels": "Passed in HSE06 and DD-r²SCAN, and missed in the other two. 55 of 57 were found, and missed by 0.13 eV on average (10% of the gap), and by up to 0.67. DD-r²SCAN's missed by 0.13, HISS's by 0.18 and r²SCAN's by 0.28. Differences within a host missed by 0.14 eV, which is 90% of their mean size, though those over 0.2 eV had the right sign in 93% of pairs. The only three in oxides (Ga₂O₃ and ZnO) were all about 0.4 eV too shallow (34 to 71% of their depth). HSE06's gaps of GaN and AlN are 8% too narrow, and the other hybrids' 5 to 16% too wide. Oxides' gaps may be further off.", "relaxation_energies": "Missed. 20 were too large by 0.17 eV on average (53% of the measured mean), as an offset and not a factor, and the other hybrids' were larger still. In GaN about 0.07 eV of that comes from how the measured ones are defined. Changes within a host were good to 28%, and those over 0.1 eV had the right sign in 96% of pairs. Ten phonon energies were 37% too low, largely as they leave out the ions beyond the cell.", "light": "Missed. All 16 energies were too low, by 0.45 eV on average (17%; DD-r²SCAN's missed by 12% and HISS's by 11%) and by up to 1.3 in ZnO, though changes over 0.2 eV within a host all had the right sign. Ten widths in GaN were within 11% on average, but their order was unreliable.", "cross_sections": "Missed badly. 30 of 44 got a value. The 16 that release under three times their relaxation energy were off by a median factor of 10, and by up to 10⁵. The other 14 were off by a median factor of about 6,000, and by up to 10¹⁰ or more, nearly all too low, as were all 7 at attractive centres.", "barriers": "Missed. The cross-sections' own had a value for only 11, which missed by 0.02 eV on average, or as much as their size. Of the 16 classical barriers on the curves, 8 were under 0.1 eV, and the rest were 0.12 to 2.3 eV. So a high barrier or a small cross-section here doesn't show that the real capture is slow."}, "known_error": "A random sample, of 69 levels of 25 defects, was repeated in HSE06 in a cell about twice as large, at one k-point. In gaps over 2 eV the levels moved by 0.3% of the gap on average, the relaxation energies by 1.5% of their mean and the barriers by 5% of theirs. In narrower gaps those were 1.3%, 7% and 27%, the last mostly in a few cases. Cross-sections typically moved under twofold, but at worst by over 10⁵ (in Ge). By the later, fuller set of those repeats, about one in nine distances between the minima, and one in seven Huang–Rhys factors, moved by 10% or more. Searching 26 crossings in all coordinates changed their barriers by about 20% of their mean, and lowered 5 by over 0.1 eV. In a small cell, VASP's HSE06 repeated 172 sums of the two relaxation energies to 0.3% of their mean in the wider gaps, and to 0.5% in the narrower. In one more it ended in another electronic state, and was 55% higher. A barrier that rests on an extended curve is rough. Searching 47 defects again, with three times the random moves, found a state that was over 0.1 eV lower at 5 of their 154 stable charges (3%), all in oxides.", "definitions": "Q is the mass-weighted distance along the straight line from the higher charge's minimum (x = 0) to the lower's (x = 1). A charge's relaxation energy is its energy at the other's structure above its own minimum. Its phonon energy is from the cell's curvature along Q about that minimum, and its Huang–Rhys factor counts the phonons in its relaxation. A barrier on the curves is the least classical energy at which the two states meet, with the carrier at its band's edge. Tunnelling or a crossing off the line can make a real activation energy far lower, and a repulsive centre's field adds to it. Marcus's is (released − λ)²/4λ, for the mean relaxation energy λ, where the two are within twofold. A capture is inverted if it releases more than the final charge's relaxation energy. Light's energies are vertical ones, between the level and that band's edge. They're given where they lie in the gap and both charges keep the carrier on the defect, and don't show that it glows. A width is at half height, for a Gaussian. It takes one vibration along the line for all those in the cell, and so is narrower than they would give wherever soft and stiff ones both take part. A cross-section is for direct capture by many phonons alone, into one final structure, and is the coefficient over √(3kT/m), with the density-of-states mass. It leaves out capture through excited or hydrogen-like states, other vibrations, Auger capture and light, so a real one can be far larger. The carrier is taken to be in its band, though many oxides trap holes by themselves. A host's atom between the sites, with an empty site beside it, has sometimes just swung aside by about 1 Å, with its bonds whole. A small v is a vacancy.", "notes_with_values_in_HSE06_unless_they_name_another_method": ["In this host HSE06 traps a hole with no defect, about 0.12 eV from its band's edge. So a defect binds one only by as much as its level is deeper than that.", "Some of these results are doubtful; see the notes after them."], "band_gap_eV": {"HSE06": 2.6, "DD-r²SCAN": 3.52, "HISS": 3.55, "r²SCAN": 1.67}, "level_above_valence_band_eV": {"HSE06": 1.06, "DD-r²SCAN": 1.22, "HISS": 1.13, "r²SCAN": 0.95}, "distance_between_the_minima_u½Å": {"HSE06": 2.25, "DD-r²SCAN": 2.33, "HISS": 2.45, "r²SCAN": 2.03}, "longest_move_of_an_atom_Å": {"HSE06": 0.26, "DD-r²SCAN": 0.27, "HISS": 0.29, "r²SCAN": 0.23}, "part_of_each_relaxation_energy_from_ions_beyond_the_cell_eV": 0.22, "states": [{"charge": 1, "net_spin_μB": 0, "structure_in_HSE06": "One Ni lies on a 6-fold site of In, with 6 O at 1.93 Å.", "relaxation_energy_eV": {"HSE06": 1.05, "DD-r²SCAN": 1.17, "HISS": 1.24, "r²SCAN": 0.85}, "phonon_energy_meV": {"HSE06": 42, "DD-r²SCAN": 43, "HISS": 43, "r²SCAN": 40}, "Huang_Rhys_factor": {"HSE06": 23.0, "DD-r²SCAN": 25.0, "HISS": 27.0, "r²SCAN": 19.0}}, {"charge": 0, "net_spin_μB": 1, "structure_in_HSE06": "One Ni lies on a 6-fold site of In, with 6 O at 1.96 to 2.18 Å.", "relaxation_energy_eV": {"HSE06": 1.07, "DD-r²SCAN": 1.17, "HISS": 1.24, "r²SCAN": 0.88}, "phonon_energy_meV": {"HSE06": 35, "DD-r²SCAN": 35, "HISS": 34, "r²SCAN": 35}, "Huang_Rhys_factor": {"HSE06": 28.0, "DD-r²SCAN": 30.0, "HISS": 33.0, "r²SCAN": 22.0}}], "electron_capture": {"reaction": "Ni_In(+1) + e⁻ → Ni_In(0)", "centre": "attractive", "energy_released_eV": {"HSE06": 1.55, "DD-r²SCAN": 2.3, "HISS": 2.41, "r²SCAN": 0.72}, "barrier_rests_on_an_extended_curve_in": "HSE06, DD-r²SCAN and HISS", "barrier_on_the_curves_eV": {"HSE06": 0.07, "r²SCAN": 0.01}, "Marcus's_barrier_eV": {"HSE06": 0.06, "DD-r²SCAN": 0.27, "HISS": 0.27, "r²SCAN": 0.01}, "emitted_light_eV": {"HSE06": 0.48, "DD-r²SCAN": 1.13, "HISS": 1.17}, "its_width_at_0_K_eV": {"DD-r²SCAN": 0.5, "HISS": 0.51}, "absorbed_light_that_frees_the_carrier_eV": {"HSE06": 2.6, "DD-r²SCAN": 3.46, "r²SCAN": 1.57}, "doubts_on_the_cross_section": "With the coupling at Ni_In(+1) instead, HSE06 gives 8.7e-18 cm². An attractive centre often captures much faster through its hydrogen-like states.", "direct_multiphonon_cross_section_at_300_K_cm²": {"HSE06": 2.4e-15, "DD-r²SCAN": 3.5e-18, "HISS": 2.3e-18, "r²SCAN": 7.1e-15}, "its_range_among_the_hybrids_in_decades": 3.0, "in_HSE06": {"coupling_eV_per_u½Å": 0.016, "coupling_taken_at": "Ni_In(0)", "Sommerfeld_factor_at_300_K": 7.3, "coefficient_at_300_K_cm³_per_s": 5.9e-08, "cross_section_cm²": {"150 K": 3.3e-15, "450 K": 2.1e-15}, "its_activation_energy_near_300_K_eV": -0.01}}, "hole_capture": {"reaction": "Ni_In(0) + h⁺ → Ni_In(+1)", "centre": "neutral", "energy_released_eV": {"HSE06": 1.06, "DD-r²SCAN": 1.22, "HISS": 1.13, "r²SCAN": 0.95}, "barrier_on_the_curves_eV": {"HSE06": 0.0, "DD-r²SCAN": 0.0, "HISS": 0.0, "r²SCAN": 0.0}, "Marcus's_barrier_eV": {"HSE06": 0.0, "DD-r²SCAN": 0.0, "HISS": 0.0, "r²SCAN": 0.0}, "emitted_light_eV": {"DD-r²SCAN": 0.05, "r²SCAN": 0.1}, "absorbed_light_that_frees_the_carrier_eV": {"HSE06": 2.13, "DD-r²SCAN": 2.39, "HISS": 2.38}, "doubts_on_the_cross_section": "The coupling along the line is very weak, as it is where symmetry forbids it, so other vibrations, or a band just past the edge, may carry the capture. The coupling is that of one of several orbitals of nearly the same energy, so the carrier's own may differ.", "direct_multiphonon_cross_section_at_300_K_cm²": {"HSE06": 3e-16, "DD-r²SCAN": 3.1e-16, "HISS": 2.8e-16, "r²SCAN": 2.7e-16}, "its_range_among_the_hybrids_in_decades": 0.0, "in_HSE06": {"coupling_eV_per_u½Å": 0.0031, "coupling_taken_at": "Ni_In(+1)", "Sommerfeld_factor_at_300_K": 1.0, "coefficient_at_300_K_cm³_per_s": 1.6e-09, "cross_section_cm²": {"150 K": 4.9e-16, "450 K": 2.1e-16}, "its_activation_energy_near_300_K_eV": -0.02}}, "agreement_between_methods": {"the_level_lies": {"in the gap's lower half": "HSE06, DD-r²SCAN and HISS", "in the gap's upper half": "r²SCAN"}, "the_lower_barrier_on_the_curves_is": {"the hole's": "HSE06, DD-r²SCAN and HISS", "neither, within 0.05 eV or both too high": "r²SCAN"}, "the_electron's_capture_is": {"inverted": "HSE06, DD-r²SCAN and HISS", "not inverted": "r²SCAN"}, "the_hole's_capture_is": {"inverted": "HSE06, DD-r²SCAN and r²SCAN", "not inverted": "HISS"}, "range_of_λ_among_the_hybrids_as_percent_of_its_mean": 16}, "atoms_in_HSE06": {"orbital_that_takes_the_carrier": "By Löwdin's projections at x = 0.5 and one k-point, which can make like atoms differ, it has 48% on Ni1 (mostly d), 15% on O4 (mostly p) and 15% on O3 (mostly p), and 0% on the half of the atoms that is furthest from the defect.", "bonds_and_near_distances_that_change_most_Å_from_+1_to_0": ["O3–Ni1 1.930 → 2.178", "O4–Ni1 1.930 → 2.178", "In2–O3 2.277 → 2.164", "In1–O4 2.277 → 2.164", "In4–O3 2.222 → 2.111", "In3–O4 2.222 → 2.111"], "columns": "atom | place at x = 0, in Å from the defect's middle | move to x = 1, in Å | moments at x = 0 and 1, in μB | Bader charges likewise", "nearest_atoms": ["Ni1 | 0.00 0.00 0.00 | 0.00 0.00 0.00 | 0.00 1.00 | 1.59 1.51", "O1 | -1.24 0.79 -1.25 | 0.01 0.04 -0.03 | 0.00 -0.04 | -1.16 -1.22", "O2 | 1.24 -0.79 1.25 | -0.01 -0.04 0.03 | 0.00 -0.04 | -1.16 -1.22", "O3 | 1.25 1.24 -0.79 | 0.17 0.12 -0.15 | 0.00 0.07 | -1.16 -1.28", "O4 | -1.25 -1.24 0.79 | -0.17 -0.12 0.15 | 0.00 0.07 | -1.16 -1.28", "O5 | -0.79 1.25 1.24 | -0.03 0.01 0.02 | 0.00 -0.04 | -1.16 -1.21", "O6 | 0.79 -1.25 -1.24 | 0.03 -0.01 -0.02 | 0.00 -0.04 | -1.16 -1.21", "In1 | -2.14 -0.03 2.50 | -0.01 -0.03 0.00 | 0.00 0.00 | 1.96 1.97", "In2 | 2.14 0.03 -2.50 | 0.01 0.03 0.00 | 0.00 0.00 | 1.96 1.97", "In3 | -2.51 -2.87 -0.04 | -0.02 -0.01 0.04 | 0.00 0.00 | 1.97 1.97", "In4 | 2.51 2.87 0.04 | 0.02 0.01 -0.04 | 0.00 0.00 | 1.97 1.97", "O7 | 1.34 4.04 -1.41 | 0.00 0.10 -0.01 | 0.00 0.00 | -1.30 -1.32"]}, "curves_in_HSE06": {"columns": "x | Q in u½Å | the cell's energy in eV above its own minimum, of Ni_In(+1) | of Ni_In(0). Brackets mark a point that the curve leaves out, as one charge's electrons are changing their state there or before it, and a dash one that wasn't obtained.", "points": ["-1.28 | -2.88 | 2.652 | –", "-1.00 | -2.24 | 1.444 | –", "-0.70 | -1.57 | 0.639 | –", "-0.38 | -0.86 | 0.173 | (1.323)", "0.00 | 0.00 | 0.000 | 0.851", "0.25 | 0.56 | 0.062 | 0.459", "0.50 | 1.13 | 0.232 | 0.196", "0.75 | 1.69 | 0.493 | 0.047", "1.00 | 2.25 | 0.829 | 0.000", "1.43 | 3.21 | 1.548 | 0.125", "1.95 | 4.38 | 2.585 | 0.576", "2.51 | 5.65 | (3.711) | 1.374", "3.13 | 7.06 | – | 2.567"]}, "host_crystal": {"primitive_cell_Å": ["5.0785 5.0785 5.0785", "5.0785 -5.0785 -5.0785", "-5.0785 5.0785 -5.0785"], "supercell_matrix": [[-1, 1, 0], [-1, -1, -2], [-1, -2, -1]], "nearest_image_Å": 14.4, "means_over_directions_in_r²SCAN": {"optical_permittivity": 4.31, "static_permittivity": 10.5, "mean_longitudinal_optical_phonon_meV": 70}, "masses_of_one_band_and_valley_in_HSE06": {"electron": {"density_of_states": 0.22, "harmonic_mean": 0.22}, "hole": {"density_of_states": 5.0, "harmonic_mean": 4.4}}}, "notes_on_the_results": {"notes_with_values_in_HSE06_unless_they_name_another_method": ["At the other charge's structure Ni_In(+1) has a lower electronic state than the one whose values are given: by 0.09 eV in HSE06 (net spin 0 μB), 0.32 eV in DD-r²SCAN (net spin 0 μB) and 0.24 eV in HISS (net spin 0 μB)."]}, "run_times": ["HSE06 relaxation and search for lower electronic states in our DFT code, 3 runs (160 atoms): 30 to 45 s each on one H200.", "HSE06 in our DFT code: both charges' relaxations, the points of both curves, and the searches for lower electronic states (160 atoms): 274 s on one H200.", "HSE06 relaxation of the perfect supercell, and band edges in the primitive cell, in our DFT code (160 atoms): 18 s on one H200.", "HSE06 electron–phonon couplings with the band edges in our DFT code (160 atoms): 244 s on one H100.", "DD-r²SCAN in our DFT code: both charges' relaxations, the points of both curves, and the searches for lower electronic states (160 atoms): 414 s on one H200.", "DD-r²SCAN relaxation of the perfect supercell, and band edges in the primitive cell, in our DFT code (160 atoms): 17 s on one H100.", "HISS in our DFT code: both charges' relaxations, the points of both curves, and the searches for lower electronic states (160 atoms): 355 s on one H200.", "HISS relaxation of the perfect supercell, and band edges in the primitive cell, in our DFT code (160 atoms): 38 s on one H200.", "r²SCAN in our DFT code: both charges' relaxations, the points of both curves, and the searches for lower electronic states (160 atoms): 1,551 s on 32 vCPUs (Intel Xeon).", "r²SCAN relaxation of the perfect supercell, and band edges in the primitive cell, in our DFT code (160 atoms): 28 s on 32 vCPUs (AMD EPYC)."]}